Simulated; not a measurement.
{"formula": "TlCdBrCl2", "space_group": "Cmcm", "property": "electric field gradients and quadrupole couplings", "method": {"name": "r²SCAN+rVV10", "program": "dft", "known_error": "In our tests on 74 crystals, 83 quadrupole couplings of various elements lay typically 10% from the measured ones, and within 25% four times in five, though small ones can be far off."}, "notes": ["The gradients are for atoms at rest. Vzz is the tensor's principal value of largest size. A coupling is the size of eQVzz/h, for the isotope's tabulated quadrupole moment Q (Stone, IAEA, INDC(NDS)-0833, 2021).", "Spin–orbit coupling is left out, which can move the gradients at and beside Tl. In our tests it moved some heavy elements' by next to nothing, and Bi's in Bi₂Se₃ by over half.", "We haven't compared a gradient at Tl with measurement, so the known error doesn't cover it.", "The remaining notes are on the crystal's structure and ground state.", "Without spin–orbit coupling, the gap in r²SCAN+rVV10 of a halide of Tl or Pb is typically about 10% too narrow."], "structure": {"cell": {"a": 4.149, "b": 16.849, "c": 8.356}, "sites": [["Tl", "4c", 0, 0.2919, 0.25], ["Cd", "4a", 0, 0, 0], ["Br", "4c", 0, 0.4966, 0.25], ["Cl", "8f", 0, 0.1449, 0.0063]], "relaxed_in": "r²SCAN+rVV10", "starting_structure": "a calculated one from the Alexandria database"}, "values": {"sites": {"Tl": {"Vzz_1e21_V_per_m2": -3.77, "asymmetry": 0.79}, "Cd": {"Vzz_1e21_V_per_m2": -17.8, "asymmetry": 0.01}, "Br": {"Vzz_1e21_V_per_m2": -21.7, "asymmetry": 0.03, "isotope": "79Br", "quadrupole_coupling_size_MHz": 162, "highest_NQR_line_MHz": 80.9}, "Cl": {"Vzz_1e21_V_per_m2": 11.9, "asymmetry": 0.1, "Vzz_axis": "along b (towards a neighbouring Cd)", "isotope": "35Cl", "quadrupole_coupling_size_MHz": 23.6, "highest_NQR_line_MHz": 11.8}}}, "ground_state": {"method": "r²SCAN+rVV10", "program": "dft", "energy_above_hull_meV_per_atom": 84, "magnetic_order": "none"}, "notes_on_the_results": {"notes": ["Among the atoms of Cl, Vzz lies along 2 different directions.", "By Löwdin's projections, Cl's p orbital along the axis of Vzz holds 1.75 electrons, and the two across it 1.89 each on average. These counts move charge from anions to cations, so they compare only between sites with like neighbours, and to about 0.03 electron. In our tests an imbalance of under 0.2 electron followed the gradient poorly."]}, "run_times": {"this_property": ["r²SCAN+rVV10 single point with electric field gradients (10 atoms, 160 k-points): 27 s on 4 vCPUs (Intel Xeon).", "r²SCAN+rVV10 single point (10 atoms, 160 k-points): 39 s on 4 vCPUs (Intel Xeon).", "Together these used 4.4 vCPU-minutes."]}}